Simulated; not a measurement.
{"formula": "LiTiF5", "space_group": "C2/c", "property": "point defect", "of": {"defect": "Li vacancy"}, "method": {"name": "r²SCAN supercell at one k-point, searched from several starting structures in PBEsol, corrected for its size, and set against HSE06's band edges", "program": "VASP 6.6.1, with our DFT code for the band edges and the permittivity, and pydefect 0.10.1 for the correction"}, "notes": ["Charges from +3 to −1 were calculated, in a supercell of 70 atoms whose images lie 10.1 Å apart. There, at one mean-value k-point, away from Γ, VASP relaxed 13 defect structures with PBEsol, and then, with r²SCAN, the best at each charge that the defect held. A relaxation stops, often at its first step in the second functional, once it is predicted to gain under 4 meV more in the first or 8 meV in the second, and that gain is counted. One that runs out of steps may have up to 50 meV left. The size correction (after Kumagai and Oba) uses a static permittivity of 5 to 26 by axis.", "The remaining notes are on the crystal's structure and ground state.", "The gap of a halide in r²SCAN is typically 25 to 35% too narrow, by our tests."], "caution": "Some of these results are doubtful; see the notes after them.", "structure": {"cell": {"a": 8.129, "b": 6.733, "c": 7.559, "beta": 118.66}, "sites": [["Li", "4e", 0, 0.4414, 0.25], ["Ti", "4a", 0, 0, 0], ["F", "4e", 0, 0.9296, 0.25], ["F", "8f", 0.0299, 0.2632, 0.4564], ["F", "8f", 0.2445, 0.4653, 0.861]], "relaxed_in": "r²SCAN", "starting_structure": "a calculated one from the Alexandria database"}, "values": {"host_band_gap_eV": 6.38, "stable_charges": [1, -1], "further_charges_may_be_stable": true, "transition_levels": [{"charges": "+1/-1", "above_valence_band_eV": 1.5, "below_conduction_band_eV": 4.87}], "formation_energy_with_fermi_level_at_valence_band_top_eV": {"+1": 0.67, "0": 2.24, "-1": 3.67}, "formation_energy_with_fermi_level_in_mid_gap_eV": 0.49, "growth_for_these_energies": {"favours_the_defect": "most", "chemical_potentials_from_elements_at_0_K_eV": {"Li": -5.64}, "in_equilibrium_with": ["the phases into which the crystal would decompose, in its place", "F₂ gas at 1000 K and 1 bar", "solid TiF₄ from the Materials Project", "solid Li₂TiF₆ from the Materials Project"]}, "opposite_growth": {"chemical_potentials_from_elements_at_0_K_eV": {"Li": -3.52}, "in_equilibrium_with": ["the phases into which the crystal would decompose, in its place", "solid TiF₄ from the Materials Project", "solid Li₂TiF₆ from the Materials Project", "solid Li₂Ti₄F₁₇ from our own calculations"], "adds_to_formation_energy_eV": 2.11}, "capture_of_a_carrier": {"charge_before": 0, "captures": "electron", "zero_phonon_line_eV": 4.94, "relaxation_energy_eV": 2.64, "mean_phonon_energy_meV": 64, "huang_rhys_factor": 40.9, "classical_barrier_to_nonradiative_capture_eV": 0.5, "emission_peak_if_radiative_eV": 2.3, "emission_width_at_300_K_eV": 1.05}}, "ground_state": {"method": "r²SCAN", "program": "our DFT code", "energy_above_hull_meV_per_atom": 12, "magnetic_order": "none"}, "notes_on_the_results": {"notes": ["Aligned by the mean electrostatic potential, HSE06's valence-band top lies 1.05 eV below r²SCAN's, and its conduction-band bottom 0.63 eV above r²SCAN's, whose gap is 4.69 eV with the supercell's settings. Unless it is said below, a deep level stays put while those edges move, so its depth changes by that edge's shift.", "The level (+1/−1) takes more than one electron at once, but there the charge 0 lies 0.07 eV higher, so near that a negative U isn't shown.", "At a charge of −1, one Li atom nearby moves 1.0 Å towards the site, and then has 4 F at 1.83 to 1.90 Å, while one other Li atom moves 0.8 Å towards the site. At a charge of +1, one F atom nearby moves 1.2 Å, and then has 1 F at 1.42 Å.", "These energies put the crystal 12 meV per atom above its competing phases of other formulas, which is within the functional's error, so it is taken as level with them, which narrows the chemical potentials' range or fixes them.", "At a charge of 0 the defect can capture an electron from the conduction-band bottom, which frees 4.94 eV. The atoms then move, by 6.0 amu^½ Å in mass-weighted distance, and give 2.64 eV to phonons, so the emission peaks at 2.30 eV. Of that relaxation, 0.70 eV is the correction for the cell's size, mostly for the ions' polarisation beyond it. The motion and its forces are only those within the cell. By the forces that set off that motion, the phonons' mean energy is 64 meV, and so the Huang–Rhys factor is 41. That makes the band 0.97 eV wide at half its height in the cold, and 1.05 eV at 300 K. The two states' parabolas cross 0.50 eV up, which is the classical barrier to capture without light. Any error in HSE06's gap passes into these energies. This capture is at the level (0/−1), 1.43 eV above the valence-band top and 4.94 eV below the conduction-band bottom. That isn't among the levels above, since the state at a charge of 0 misses being stable by 0.07 eV where it comes nearest. In that state, with one unpaired electron and 90% of the atoms' spin on two F, one Li atom nearby moves 1.0 Å, to lie between two empty sites, and then has 4 F at 1.85 to 1.89 Å. Stiff modes rule the phonons' mean energy, so the Huang–Rhys factor is a lower bound. The electron is taken from its band's edge, though by this method it first traps itself in this crystal, by 1.35 eV, which would lower the zero-phonon line by as much. In our tests in GaN, this method's emission peaks were 0.15 to 0.9 eV too low.", "F₂ is taken as no richer than at 1000 K and 1 bar, and all else is at 0 K. With the Fermi level less than 2.70 eV below the conduction-band bottom its energy is below zero, so it would form until it had pushed the Fermi level back.", "Only the nearest neighbours are listed, so longer bonds may be left out. HSE06 often makes so wide a gap too narrow, by a few tenths of an eV or, in the widest, by over 2 eV, so levels may lie further from one edge or both than is given, and one just inside the true gap may be missed. The edges' error also passes into the formation energies of charged states, and of those with a shallow or localised carrier."], "on_the_method": {"known_error": "This sort of defect wasn't checked systematically, but donors' levels deeper than 0.1 eV were 0.4 eV from measured ones on average, and anion vacancies' 0.6 eV; formation energies were 0.5 eV off for Schottky and Frenkel pairs, nearly all in halides, and a like calculation of neutral oxygen vacancies was 0.8 eV off."}}, "run_times": {"this_property": ["Our DFT code, r²SCAN single point (14 atoms, 63 k-points): 12 s on 4 vCPUs (Intel Xeon).", "Our DFT code, HSE06 single point with band energies (14 atoms, 32 k-points, bands at 1 k-point): 27 s on 16 vCPUs (Intel Xeon).", "Our DFT code, r²SCAN single point with band energies (14 atoms, 128 k-points, bands at 4 k-points): 10 s on 4 vCPUs (Intel Xeon).", "Our DFT code, r²SCAN DFPT Γ-point phonons, permittivity and Born charges with their ground state (14 atoms, 63 k-points, further k-points of its own for the field's response): 40 s on 16 vCPUs (Intel Xeon).", "pydefect, finite-size charge corrections, 14 runs: 2 to 3 s each on 4 vCPUs, summing to 31 s.", "Its runs, timed or not, include those on the perfect crystal, and any on an element, but not those behind its hull of competing phases."]}}